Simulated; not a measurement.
{"formula": "Sc5Ge3", "space_group": "I4/mcm", "property": "magnetic ordering temperature, exchange couplings and magnons", "method": {"name": "r²SCAN linear response, with a classical Monte Carlo", "program": "The DFT code and UppASD 6.0.2"}, "notes": ["The spins are turned slightly, with all the electrons free to relax, and the energy is mapped on E = −Σ J e·e over pairs of unit vectors, so a positive J favours parallel spins.", "The model leaves out anisotropy, which can hold a collinear order against a small gain.", "The Curie–Weiss temperature is much rougher than an ordering temperature, and can have the wrong sign where couplings compete.", "A coupling's neighbours are the number of such pairs that an atom of its first site has, on average.", "An element's sites are numbered as they come in the structure."], "caution": "Some of these results are doubtful; see the notes after them.", "values": {"curie_temperature_K": null, "mean_field_temperature_K": null, "curie_weiss_temperature_K": 62, "model_keeps_the_order": false, "magnon_bandwidth_meV": null, "mean_spins_with_what_they_induce_μB": {"Sc1": 0.12, "Sc2": 0.23}, "chief_couplings": [{"pair": "Sc2–Sc2", "distance_Å": 3.15, "neighbours": 1, "J_meV": 6.46}, {"pair": "Sc2–Sc2", "distance_Å": 3.27, "neighbours": 1, "J_meV": -0.41}, {"pair": "Sc2–Sc2", "distance_Å": 3.45, "neighbours": 2, "J_meV": 0.69}, {"pair": "Sc2–Sc2", "distance_Å": 3.66, "neighbours": 1, "J_meV": -1.14}, {"pair": "Sc2–Sc2", "distance_Å": 3.83, "neighbours": 4, "J_meV": 1.19}, {"pair": "Sc2–Sc2", "distance_Å": 4.9, "neighbours": 1, "J_meV": 0.69}, {"pair": "Sc2–Sc2", "distance_Å": 5.53, "neighbours": 2, "J_meV": 1.26}, {"pair": "Sc1–Sc2", "distance_Å": 3.27, "neighbours": 8, "J_meV": 0.74}]}, "structure": {"cell": {"a": 7.21, "c": 12.445}, "sites": [["Sc", "4c", 0, 0, 0], ["Sc", "16l", 0.1601, 0.6601, 0.147], ["Ge", "4a", 0, 0, 0.25], ["Ge", "8h", 0.3586, 0.8586, 0]], "relaxed_in": "r²SCAN", "starting_structure": "a calculated one from the Alexandria database"}, "ground_state": {"method": "r²SCAN", "program": "dft", "energy_above_hull_meV_per_atom": 90, "magnetic_order": "ferromagnetic", "kind_of_order_is_decided_in_this_method": false}, "notes_on_the_results": {"notes": ["No d or f shell in it has a moment of over 0.25 μB, so the model takes the atoms with the largest moments for its spins. Such moments needn't act as rigid spins, so its temperatures may be far off.", "In this calculation it is a metal.", "All of one atom's couplings add up to: Sc1 +8.65, Sc2 +16.9 meV. The model fades them out between 12 and 24 Å, and each sum is of the faded ones, though the chief couplings are given whole.", "Cooled in UppASD, the model ends in a spiral or canted state, 0.14 meV per spin below this order. That gain is 1.8% of the cooled state's energy. In that state the Sc2–Sc2 pairs at 3.66 Å that are parallel in this order have a mean cosine of −0.11, and the Sc2–Sc2 pairs at 5.30 Å that are parallel in this order have a mean cosine of −0.11.", "In a classical Monte Carlo (UppASD) the cooled state orders at 42 K, against 70 K in mean field. Since that state isn't the collinear order that was calculated, neither of its temperatures is given as a value. Couplings from small turns may not hold so far from the calculated order, so they suggest only that turning some spins would lower it. Moments this small change their size as they turn, which the model leaves out, so the temperatures may be wrong by a factor of two or more.", "The response is on a k-mesh of 343 points, with a smearing of 0.1 eV.", "A metal's distant couplings converge slowly. In our test on 142 metals of up to 16 atoms, by the force theorem, a k-mesh 1.5 times as fine, with the couplings faded out by 36 Å, changed the mean-field temperature by a median 1%. It changed those stiffnesses and magnon speeds that we would give as values by a median 3%, and one in ten by over 14%, and it reversed the order's stability against small turns in 9 of the metals.", "The remaining notes are on the crystal's structure and ground state.", "The crystal lies 90 meV per atom above another structure of this formula, one from the Materials Project in space group P6_3/mcm.", "The magnetic order is undecided, since a rougher run with opposed spins, which are slight within the atomic spheres, ended near or below parallel spins and wasn't followed up. DFT often gives a metal weak moments that the real one lacks, so this one's may not be real."]}, "run_times": {"this_property": ["r²SCAN single point (16 atoms, 75 k-points, spin-polarised, light settings): 22 s on 4 vCPUs (Intel Xeon).", "r²SCAN single point with exchange couplings (16 atoms, 7×7×7 k-mesh, spin-polarised): 41 min on 16 vCPUs (Intel Xeon).", "UppASD, classical Heisenberg Monte Carlo temperature scan with the model's ground state (10 spins and 8,990 couplings per cell, supercells of some thousands of spins): 5.8 min on 4 vCPUs (AMD EPYC).", "Together these used 11 vCPU-hours."]}}